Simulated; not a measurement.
{"formula": "C8H3Br2NO2", "space_group": "P-1", "property": "orbital make-up of the electronic states", "method": {"name": "r²SCAN+rVV10, with Löwdin's projections of the states", "program": "our DFT code", "known_error": "In our tests on 61 crystals, our DFT code and VASP agreed within 0.05 eV on a centre and 1 point on a share nine times in ten, but another choice of orbitals often changes a share by 10 to 60% of itself, and typically moves a centre by 0.1 eV, or by 0.3 for an early metal's d and 0.7 for a metal's p."}, "notes": ["Our DFT code projects the states on free atoms' orbitals, made orthogonal by Löwdin's method, and our own script averages over energy, so counts and shares are approximate.", "A shell's centre is the mean energy of the middle 80% of its filled states, over all its element's atoms, and its marks are the means around their 10% and 90% points. Its count includes its share of the bonds, so a formally empty shell has one too.", "Energies are from the valence-band top, and states are counted down to −12 eV. A shell may have gaps between its marks, so its centre is a mean and needn't be a level. Weight in a distant band can pull a mark far out, and the centre too.", "The shares of the highest filled and the lowest empty state are means over any states that are degenerate with them. Those within 0.3 eV can differ, since a flatter band nearby can outweigh that state.", "The rest of the states lies in shells that aren't named, such as most elements' outer s, or in no orbital, as between the atoms.", "These states are calculated without spin–orbit coupling, which would split Br 4p.", "The remaining notes are on the crystal's structure and ground state.", "In a crystal of molecules, the gap in r²SCAN+rVV10 was typically 35 to 45% narrower than by G₀W₀ in our tests."], "caution": "Some of these results are doubtful; see the notes after them.", "values": {"filled_shells": {"C 2p": {"electrons_per_atom": 2.5, "centre_eV": -5.16, "lower_mark_eV": -9.8, "upper_mark_eV": -1.1}, "H 1s": {"electrons_per_atom": 0.6, "centre_eV": -6.46, "lower_mark_eV": -10.3, "upper_mark_eV": -3.4}, "O 2p": {"electrons_per_atom": 4.6, "centre_eV": -3.41, "lower_mark_eV": -6.7, "upper_mark_eV": -0.7}, "N 2p": {"electrons_per_atom": 3.9, "centre_eV": -5.83, "lower_mark_eV": -11.0, "upper_mark_eV": -1.1}, "Br 4p": {"electrons_per_atom": 5.0, "centre_eV": -2.11, "lower_mark_eV": -5.3, "upper_mark_eV": -0.5}}, "shares_within_0.3_eV_of_the_valence_band_top_percent": {"Br 4p": 48, "C 2p": 43, "N 2p": 5, "O 2p": 4, "the rest": 1}, "shares_within_0.3_eV_of_the_conduction_band_bottom_percent": {"C 2p": 69, "O 2p": 26, "Br 4p": 3, "the rest": 2}, "shares_of_the_highest_filled_state_percent": {"Br 4p": 50, "C 2p": 41, "N 2p": 5, "O 2p": 4, "the rest": 1}, "shares_of_the_lowest_empty_state_percent": {"C 2p": 69, "O 2p": 26, "Br 4p": 3, "the rest": 2}}, "structure": {"cell": {"a": 6.72, "b": 10.764, "c": 12.133, "alpha": 102.98, "beta": 90.87, "gamma": 96.87}, "sites": [["C", "2i", 0.0106, 0.4775, 0.3077], ["C", "2i", 0.0224, 0.881, 0.8695], ["C", "2i", 0.0394, 0.462, 0.778], ["C", "2i", 0.0642, 0.9618, 0.795], ["C", "2i", 0.0878, 0.0332, 0.2809], ["C", "2i", 0.0925, 0.9584, 0.369], ["C", "2i", 0.0931, 0.6347, 0.1933], ["C", "2i", 0.1667, 0.1909, 0.1342], ["C", "2i", 0.1968, 0.5113, 0.3663], ["C", "2i", 0.2746, 0.6689, 0.2536], ["C", "2i", 0.2759, 0.1047, 0.2841], ["C", "2i", 0.3192, 0.1849, 0.2116], ["C", "2i", 0.3248, 0.6083, 0.3383], ["C", "2i", 0.4033, 0.0741, 0.3725], ["C", "2i", 0.4438, 0.769, 0.2466], ["C", "2i", 0.4741, 0.3309, 0.6118], ["H", "2i", 0.0547, 0.6808, 0.1265], ["H", "2i", 0.211, 0.0172, 0.798], ["H", "2i", 0.2382, 0.4632, 0.431], ["H", "2i", 0.2784, 0.1813, 0.6555], ["H", "2i", 0.3272, 0.9495, 0.485], ["H", "2i", 0.4647, 0.2409, 0.2132], ["O", "2i", 0.038, 0.1162, 0.6038], ["O", "2i", 0.3761, 0.3539, 0.5359], ["O", "2i", 0.421, 0.887, 0.5992], ["O", "2i", 0.4614, 0.8429, 0.1837], ["N", "2i", 0.2837, 0.9872, 0.419], ["N", "2i", 0.4165, 0.2357, 0.67], ["Br", "2i", 0.1676, 0.6517, 0.6513], ["Br", "2i", 0.2267, 0.8711, 0.9739], ["Br", "2i", 0.2277, 0.299, 0.0335], ["Br", "2i", 0.2884, 0.5135, 0.8602]], "relaxed_in": "r²SCAN+rVV10", "starting_structure": "a measured one from the Crystallography Open Database"}, "ground_state": {"method": "r²SCAN+rVV10", "program": "our DFT code", "energy_above_hull_meV_per_atom": 243, "magnetic_order": "none"}, "notes_on_the_results": {"notes": ["What a shell has below the lowest energy that is counted, as in the 2s bands of N, O and F, is left out, so its count can be short. That limit may run through a band here, so the marks and centres of H 1s and N 2p may depend on it.", "The remaining notes are on the crystal's structure and ground state.", "Its volume ends 6% smaller than in the measured structure from which it began. The calculation leaves out thermal and zero-point expansion."]}, "run_times": {"this_property": ["Our DFT code, r²SCAN+rVV10 single point with density of states (64 atoms, 36 k-points, 270-point k-mesh for the density of states): 8.0 min on 16 vCPUs (Intel Xeon)."]}}